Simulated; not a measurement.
{"material": "amorphous Ge₁₅Te₈₅", "nominal_atomic_percent": {"Ge": 15.0, "Te": 85.0}, "how_its_cells_were_made": "A learned potential (a NEP) cooled 6 melts of about 100 atoms (starting temperature 1200 K) at 0.7 K/ps, under 0.3 GPa, and another, PET-MAD, annealed them. VASP, in r²SCAN+rVV10 without spin, then relaxed each glass's atoms and volume at 0 K. The melts were cooled under a load, which was chosen to bring six trial glasses near their measured densities. So fast a quench leaves more disorder than a real glass has, and the composition may really crystallise or unmix.", "cells": 6, "density": {"method": "The volume that VASP's r²SCAN+rVV10 gave after the learned potential's quench.", "known_error": "It was about 4% under the measured density in 32 chalcogenide glasses and films.", "g_per_cm3": 5.55}, "thermal_conductivity": {"method": "Calculated by the harmonic theory of Allen and Feldman, in r²SCAN+rVV10 without spin, by our plane-wave PAW DFT code. That relaxed each cell's atoms again at its volume, to 0.003 eV/Å, and found its force constants by perturbation theory, at 300 eV and Γ. They were interpolated to 4×4×4 wavevectors, with the long-ranged forces of the Born charges. Those forces are left out in cells 1, 4 and 5, where the filled and empty levels at that k-point, which may be a defect's, lie within 0.5 eV, and the levels there are smeared by 0.05 eV. A mode's diffusivity sums its couplings to the others by the heat flux, and we gave that sum's delta function a Gaussian's standard deviation of 0.26 meV, which is four spacings of the lower half of the modes. The modes have Bose–Einstein statistics, and the structure is frozen at every temperature. Anharmonicity, the long free paths of sound waves, any electrons' heat and a film's interfaces are left out.", "known_error": "It usually reads low, and it failed its check on changes. For about 35 chalcogenide glasses and films at room temperature, it gave a median of about 0.75 of the measured value, and 0.6 to 1.15 for eight in ten. Most bulk selenides read about 0.7, as did Ge₂Sb₂Te₅, the best-measured film, while one laboratory's films and two Te-rich glasses mostly read high. It followed the changes among bulk Ge–Ga–Se glasses, but among like tellurides it did worse than assuming none. Other temperatures are unchecked, and many such glasses soften or crystallise below 600 K.", "numerical_tests": "In tests on about ten chalcogenide cells, another k-point moved the value at 300 K by up to 4%, and the recommended 500 eV by about 1% at most. Leaving out the Born charges' forces lowered it by 2 to 6%. VASP's force constants, with our own sum, gave 7% more in one cell. Twice the atoms moved GeSe₂'s by −1 ± 3%.", "cautions": ["Some of these results are doubtful; see the notes after them."], "at_300_k_w_per_m_k": 0.13, "its_standard_error_over_the_cells": 0.002, "by_cell_at_300_k_w_per_m_k": {"1": 0.137, "2": 0.124, "3": 0.127, "4": 0.125, "5": 0.13, "6": 0.138}, "thermal_diffusivity_at_300_k_mm2_per_s": 0.115, "by_temperature_w_per_m_k": {"100 K": 0.123, "150 K": 0.127, "200 K": 0.129, "250 K": 0.13, "300 K": 0.13, "400 K": 0.13, "500 K": 0.131, "600 K": 0.131}, "notes_on_the_results": {"cautions": ["In cell 2, some interpolated modes away from Γ are imaginary, and are left out."]}}, "minimum_thermal_conductivity": {"method": "Cahill and Pohl's formula, for comparison, with the speeds of sound from Voigt's averages of VASP's r²SCAN+rVV10 elastic constants. For those a learned potential proposed how the ions follow a strain.", "known_error": "It reads high. For about 35 chalcogenides, the value at 300 K was a median 1.3 times the measured one, and 1.1 to 2.1 for eight in ten. Such cells' Young's moduli average about 14% under the measured ones, so the speeds are probably a little low.", "longitudinal_and_transverse_speeds_km_per_s": [2.14, 1.16], "at_300_k_w_per_m_k": 0.23, "at_high_temperature_w_per_m_k": 0.23}, "thermodynamics": {"method": "Our harmonic sums over the same r²SCAN+rVV10 modes of our DFT code, at constant volume.", "known_error": "They weren't checked against measurements. They leave out anharmonicity, expansion, the glass transition and the configurational entropy.", "heat_capacity_j_per_g_k": {"100 K": 0.173, "150 K": 0.191, "200 K": 0.198, "250 K": 0.202, "300 K": 0.204, "400 K": 0.206, "500 K": 0.207, "600 K": 0.208}, "vibrational_entropy_at_300_k_j_per_k_and_mole_of_atoms": 50.0, "zero_point_energy_mev_per_atom": 17.9}, "vibrations": {"method": "Our sums over the same harmonic r²SCAN+rVV10 modes and Allen–Feldman diffusivities of our DFT code, with the cells pooled. A participation ratio is 1 where all atoms share a mode's energy equally.", "known_error": "They weren't checked against measurements. In four cells of various glasses, VASP's wavenumbers agreed within about 5 cm⁻¹ (root mean square). So small a cell describes the lowest band poorly, and overstates a localised mode's participation ratio.", "columns": ["per cent of the modes", "their mean diffusivity in mm²/s", "per cent of the conductivity at 300 K", "their mean participation ratio at Γ", "per cent of the infrared intensity at Γ, by the Born charges of cells 2, 3 and 6"], "by_wavenumber_per_cm": {"0 to 20": [4.0, 0.412, 14.8, 0.39, 1.3], "20 to 40": [13.7, 0.242, 29.5, 0.48, 5.2], "40 to 60": [16.7, 0.166, 24.7, 0.47, 10.7], "60 to 80": [16.8, 0.122, 18.0, 0.44, 14.4], "80 to 100": [9.9, 0.071, 6.2, 0.29, 13.1], "100 to 120": [5.4, 0.036, 1.7, 0.14, 11.9], "120 to 140": [7.8, 0.033, 2.2, 0.17, 12.5], "140 to 160": [8.1, 0.024, 1.7, 0.14, 8.2], "160 to 180": [6.3, 0.01, 0.5, 0.08, 4.9], "180 to 200": [2.7, 0.004, 0.1, 0.04, 4.8], "200 to 220": [4.6, 0.007, 0.3, 0.05, 6.4], "220 to 240": [3.4, 0.005, 0.1, 0.04, 5.9], "240 to 260": [0.6, 0.001, 0.0, 0.03, 0.8]}}, "dielectric_response": {"method": "Perturbation theory in r²SCAN+rVV10 by our DFT code, on one shifted k-point, with the ions' part from the harmonic modes at Γ. One soft mode can dominate that part in a cell, so these are medians over cells 2, 3 and 6.", "known_error": "These weren't checked against measurements, and defect levels in a quenched cell's gap can inflate them. In 99 chalcogenide cells the electronic constant was a median 6% above that of a method in VASP, and the static one 9%. In cells 2, 3 and 6, the program warned that the k-points may be too few for this response.", "electronic_dielectric_constant": 19.7, "static_dielectric_constant": 39.5, "mean_born_charges_e": {"Ge": 2.25, "Te": -0.4}}, "run_times": ["r²SCAN+rVV10 relaxation, perturbation theory and Allen–Feldman sums in our DFT code, 3 runs (100 atoms): 3,306 to 4,066 s each on 16 vCPUs (AMD EPYC).", "r²SCAN+rVV10 relaxation, perturbation theory with a field and Allen–Feldman sums in our DFT code, 3 runs (100 atoms): 3,384 to 4,010 s each on 16 vCPUs (AMD EPYC)."]}